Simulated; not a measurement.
{"material": "an amorphous solid of 55.0% N, 45.0% Si by atoms, at 2.8 g/cm³", "nominal_atomic_percent": {"N": 55.0, "Si": 45.0}, "how_its_cells_were_made": "Learned potentials (NEPs) cooled 6 melts of about 100 atoms (starting temperature 4800 to 5100 K) at 8.4 to 34 K/ps, at the stated density. Of several coolings of each, the amorphous one of lowest energy was annealed by the learned potential PET-MAD. The amorphous ones were 4 from NEP89 and 1 from the NEP fitted to PBEsol. VASP, in r²SCAN+rVV10 without spin, then relaxed each glass's atoms at 0 K. Springs hindered gas molecules from forming while it was hot. The density is an input. So fast a quench leaves far more dangling bonds than a real film has, and the composition may really crystallise or unmix.", "remarks": ["Some of these results are doubtful; see the notes after them."], "cell": "Number 5 of 5. One cell's values scatter about the glass's.", "atoms_in_the_cell": {"N": 56, "Si": 46}, "structure": {"method": "A learned potential's quench, last relaxed in r²SCAN+rVV10 by our DFT code.", "cubic_cell_side_angstrom": 10.718, "positions_angstrom": {"N": [[6.46, 3.31, 9.45], [4.26, 5.27, 5.55], [7.25, 5.28, 4.18], [9.77, 9.58, 3.26], [6.92, 10.2, 4.74], [8.15, 1.51, 7.95], [4.07, 9.09, 9.26], [9.26, 8.03, 9.99], [10.35, 6.86, 2.23], [2.26, 3.3, 1.62], [8.64, 1.74, 1.81], [7.44, 2.56, 4.43], [5.73, 7.55, 4.88], [0.13, 0.59, 8.49], [2.32, 1.03, 10.34], [4.19, 4.05, 7.92], [7.76, 5.89, 1.37], [9.62, 3.43, 8.43], [0.02, 2.4, 0.05], [6.44, 8.07, 10.48], [4.25, 2.93, 10.5], [5.27, 5.55, 0.27], [4.79, 10.42, 0.6], [1.75, 4.42, 6.57], [4.53, 1.08, 8.5], [1.48, 8.64, 6.84], [4.81, 1.13, 5.58], [10.35, 4.16, 2.14], [6.92, 4.11, 6.84], [4.65, 9.66, 3.34], [1.58, 3.92, 4.07], [1.64, 9.01, 2.4], [0.65, 1.36, 2.71], [7.35, 10.05, 1.9], [7.74, 6.02, 9.14], [3.0, 7.68, 4.27], [8.12, 6.85, 6.35], [1.08, 8.88, 9.18], [1.75, 3.92, 9.44], [10.72, 7.39, 5.01], [4.61, 9.31, 6.6], [6.45, 3.66, 1.81], [2.4, 0.37, 7.11], [3.97, 7.92, 1.29], [9.62, 4.64, 5.64], [5.5, 6.71, 7.64], [1.29, 10.19, 4.7], [10.09, 5.33, 10.46], [10.48, 6.56, 7.87], [8.13, 7.86, 3.73], [10.34, 10.41, 0.44], [0.15, 2.03, 6.13], [4.89, 5.85, 2.88], [5.89, 1.3, 2.94], [2.17, 6.05, 1.68], [2.76, 6.61, 8.15]], "Si": [[1.26, 7.5, 8.08], [7.19, 7.13, 7.84], [1.36, 4.62, 2.34], [2.09, 2.31, 3.02], [0.59, 10.32, 3.1], [9.43, 6.44, 9.32], [3.32, 8.67, 2.8], [4.02, 6.21, 1.43], [6.32, 1.14, 4.63], [5.63, 10.55, 2.12], [7.29, 6.91, 4.82], [9.89, 1.8, 7.69], [7.83, 4.07, 5.29], [4.4, 6.57, 4.42], [2.95, 4.13, 5.35], [3.88, 0.16, 9.88], [9.81, 6.38, 6.22], [5.67, 3.82, 0.25], [9.82, 7.83, 3.56], [10.7, 3.84, 9.73], [0.38, 3.73, 5.68], [4.88, 8.74, 0.06], [10.22, 2.43, 1.73], [8.47, 0.24, 0.75], [4.86, 2.74, 8.89], [5.4, 9.24, 4.97], [4.15, 0.25, 6.99], [4.22, 7.95, 7.87], [8.02, 9.56, 3.42], [0.54, 0.84, 10.2], [2.58, 4.79, 8.11], [5.3, 5.04, 7.0], [9.51, 5.56, 1.4], [1.08, 7.54, 1.48], [7.72, 8.84, 9.4], [1.25, 10.04, 7.9], [3.47, 1.98, 4.82], [2.54, 2.81, 10.67], [1.54, 0.93, 5.7], [7.76, 3.24, 8.26], [6.55, 5.23, 2.57], [1.5, 8.44, 5.15], [7.39, 0.44, 9.33], [7.22, 2.36, 2.64], [6.83, 6.4, 10.67], [10.7, 8.81, 10.52]]}}, "density": {"method": "It's an input.", "g_per_cm3": 2.8}, "pressure": {"method": "The static pressure at that density, in r²SCAN+rVV10 by our DFT code.", "known_error": "It was within 1.5 GPa of VASP's in 19 films. It depends on the quench, and isn't a prediction of a deposited film's stress.", "caution": "Some of these results are doubtful; see the notes after them.", "gpa": -11.9, "notes_on_the_results": {"caution": ["At this density the quenched network is strongly stretched, so the values below aren't those of a film that is free of stress."]}}, "thermal_conductivity": {"method": "Calculated by the harmonic theory of Allen and Feldman, in r²SCAN+rVV10 without spin, by our plane-wave PAW DFT code. That relaxed the cell's atoms again at its volume, to 0.003 eV/Å, and found its force constants by perturbation theory, at 500 eV and the k-point (¼, ¼, ¼). They were interpolated to 4×4×4 wavevectors, with the long-ranged forces of the Born charges. A mode's diffusivity sums its couplings to the others by the heat flux, and we gave that sum's delta function a Gaussian's standard deviation of 1.7 meV, which is four spacings of the lower half of the modes. The modes have Bose–Einstein statistics, and the structure is frozen at every temperature. Anharmonicity, the long free paths of sound waves, any electrons' heat and a film's interfaces are left out.", "known_error": "It failed its check, and can read far too low. For 17 films of silicon nitride, silicon and carbon at room temperature, it gave a median 0.7 of the measured value, and 0.4 to 1.0 for eight in ten. It told them apart no better than one constant does. Hydrogenated silicon came out at a third of the measured value, and a bulk diamond-like carbon at under a tenth. Three carbon films read 0.8 to 1.5 at room temperature, and 0.4 to 0.9 at 100 K.", "cautions": ["Some of these results are doubtful; see the notes after them."], "at_300_k_w_per_m_k": 1.42, "along_x_y_and_z_at_300_k_w_per_m_k": [1.46, 1.47, 1.33], "by_temperature_w_per_m_k": {"100 K": 0.534, "150 K": 0.858, "200 K": 1.11, "250 K": 1.29, "300 K": 1.42, "400 K": 1.6, "500 K": 1.7, "600 K": 1.77}, "notes_on_the_results": {"cautions": ["In this cell, halving or doubling the Gaussian changes the value at 300 K by 12%.", "In this cell, halving or doubling the Gaussian changes the value at 100 K by 29%."]}}, "dielectric_response": {"method": "Perturbation theory in r²SCAN+rVV10 by our DFT code, on a shifted 2×2×2 mesh, with the ions' part from the harmonic modes at Γ. One soft mode can dominate that part in a cell.", "known_error": "These weren't checked against measurements, and defect levels in a quenched cell's gap can inflate them. In 16 cells the electronic constant was a median 7% above that of a method in VASP, and the static one 11%.", "electronic_dielectric_constant": 4.61, "static_dielectric_constant": 8.99, "mean_born_charges_e": {"N": -2.55, "Si": 3.1}}, "notes_on_the_results": {"remarks": ["1 of the 6 melts ended with crystallites or stacked layers, and is left out."]}, "run_times": ["r²SCAN+rVV10 relaxation, perturbation theory with a field and Allen–Feldman sums in our DFT code (102 atoms): 487 s on 16 vCPUs (AMD EPYC)."]}